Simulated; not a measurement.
{"material": "amorphous SiO₂/largely crystalline HfO₂ with an oxide layer of 50% La and 50% Lu, at 10.9×10¹⁴ cations/cm²", "family": "thinner and thicker dipole layers between amorphous silica and largely crystalline hafnia", "design": {"dopant": "La", "codopant": "Lu", "share": 50, "cations": 12}, "added_cations_1e14_per_cm2": {"La": 5.44, "Lu": 5.44}, "method": "Learned potentials made this structure. NEP89 quenched the two films, and PET-MAD relaxed them, and then, with every mass set to 25 u, melted the middle of the stack at 5000 K, held it at 3200 K for 4.5 ps, cooled it to 1400 K in 9 ps and then to 100 K, and relaxed it. r²SCAN at 500 eV (PAW, Γ point, dipole correction) then relaxed it for up to 12 steps, towards 0.12 eV/Å. Atoms tagged 0 stayed where the potentials put them, and those tagged 2 moved as one body. The undoped stacks' and crystalline oxides' values were calculated beforehand in the DFT code, with the same PAW files. A threshold shift is the vacuum step of a blank, which is the same stack with a layer of HfO₂, less this stack's. The blank's layer has as many cations as this one. What HSE06 adds to the blank is taken from a blank with eight. No cell was tested for whether bonds still join the silica to the hafnia.", "check_against_measurements": "At this dose the method failed its check. With La, Al and Y, mean shifts from the blank were 0.37 V off, where predicting no shift gives 0.29, though the three came out in the measured order. From the stack with no layer, which wasn't the check's zero, they were 0.20 V off. The measured values were interpolated or scaled from other doses, and the other elements and quantities are unchecked at this one. Measured with La alone, in other stacks: −55 mV for each 10¹⁴/cm² (Suarez-Segovia et al., IEEE Electron Device Letters), and −0.35 V from a cap of unknown dose (Sato et al., VLSI Symposium 2008). No measured shift was compared for Lu.", "limits": "There is no silicon channel, gate metal or fixed charge, and the layer was put at the interface by hand. The potentials have no explicit long-range electrostatics. PET-MAD's energies favour large dipoles more than r²SCAN's do, so it probably exaggerates differences between layers. The slab's free faces can set its gap. The melt's height is fixed by an assumed volume for each oxide, which the added thickness mostly repeats.", "note": "This is one small glass. Its step scatters from glass to glass by 0.6 to 1.2 V, depending on the layer, so only the mean of many is a prediction. A state's shares are as the DFT code divides it among the atoms, and another division would give other shares.", "zero_of_the_shifts": "The blank only adds HfO₂ to HfO₂, which should shift nothing, yet its vacuum step lies 0.41 ± 0.05 V from that of the stack with no layer, for an unknown cause. So the zero of these shifts is unsure by about that much, and those from the blank were mostly more negative than the measured ones.", "threshold_shift_of_all_cells_V": {"mean": -0.626, "standard_error": 0.07, "cells": 127, "mean_from_the_stack_with_no_layer": -0.213}, "r2SCAN": {"vacuum_step_hafnia_less_silica_eV": -1.226, "slab_gap_eV": 3.958, "highest_filled_state_shares": {"O": 0.88, "Si": 0.0, "Hf": 0.02, "La": 0.03, "Lu": 0.06}, "lowest_empty_state_shares": {"O": 0.4, "Si": 0.0, "Hf": 0.3, "La": 0.29, "Lu": 0.01}, "threshold_shift_V": -0.324, "largest_force_left_eV_per_angstrom": 0.085, "dopants": {"La": {"effective_coordination_number": 5.55, "oxygen_bond_angstrom": 2.449, "share_of_its_oxygens_on_Si": 0.21, "share_of_its_oxygens_on_Hf": 0.66}, "Lu": {"effective_coordination_number": 4.94, "oxygen_bond_angstrom": 2.186, "share_of_its_oxygens_on_Si": 0.54, "share_of_its_oxygens_on_Hf": 0.42}}, "Si_O_Si_bridges": 41, "oxygens_on_one_Si": 14, "O_O_bonds": 0}, "structure_from_the_learned_potentials": {"cell_angstrom": [10.5, 10.5, 31.0], "elements": "O Si O Si O O O Si O O Si Si O O Si Si O Si O Si O O O O O O Si O O Si Si O Si O O O O O O O O O Si O Si Si Si Si O O O O O O O O Si Si O O O O Si Si O O Si O O O O Si O O Hf O Hf O O O O O O O Hf Hf O Hf O O O O O O O O O O O Hf O Hf O O O Hf Hf O Hf O Hf O O O O Hf O O O O O Hf Hf Hf O Hf O Hf O O O O O Hf Hf O Hf Hf Hf O Hf O Hf O La O Lu O La O O O O O O O O O O O O Lu O Lu La Lu O Lu La Lu La La O O", "tags": "100110101110011100010110001110011100100000011001011110001000101100111110121121111111111222122111222222212111222122212121222111112221211222211122111111111111111111111111111111", "positions_angstrom": [[7.334, 2.011, 12.446], [8.084, 5.656, 6.787], [2.458, 1.23, 7.983], [2.567, 3.42, 11.573], [6.155, 1.751, 14.824], [4.621, 7.228, 5.692], [2.492, 3.113, 10.002], [8.967, 0.831, 7.371], [3.758, 7.008, 12.554], [4.192, 6.231, 10.099], [7.288, 2.566, 14.016], [7.81, 8.662, 6.988], [7.625, 8.585, 8.621], [8.3, 6.81, 10.77], [2.412, 7.963, 12.191], [6.722, 9.339, 9.748], [8.011, 5.58, 8.415], [2.859, 3.557, 5.954], [8.404, 7.239, 6.46], [6.994, 7.186, 11.621], [5.014, 1.647, 7.429], [9.194, 5.112, 16.477], [3.872, 4.346, 11.861], [6.356, 9.006, 6.356], [0.539, 3.223, 8.151], [4.599, 8.04, 8.155], [6.37, 1.135, 11.405], [9.459, 4.571, 10.628], [6.048, 5.873, 11.903], [5.016, 5.669, 6.106], [3.93, 6.607, 8.581], [6.106, 8.235, 10.757], [1.225, 7.405, 9.386], [1.51, 7.758, 13.497], [9.648, 1.973, 6.422], [4.716, 5.544, 7.684], [9.834, 9.864, 11.193], [10.43, 6.488, 9.139], [6.643, 5.344, 6.022], [5.637, 10.237, 8.945], [2.336, 6.854, 8.339], [2.965, 3.714, 7.565], [6.07, 1.26, 8.576], [1.292, 4.329, 11.995], [4.455, 5.815, 11.611], [10.417, 3.417, 6.632], [4.815, 8.59, 6.626], [2.033, 0.502, 12.008], [9.85, 0.458, 8.665], [7.375, 10.475, 10.762], [1.382, 0.678, 10.53], [10.045, 2.477, 12.14], [1.754, 7.252, 10.915], [3.967, 4.629, 5.359], [7.546, 1.38, 7.929], [0.984, 8.976, 9.231], [8.558, 9.217, 16.11], [3.644, 0.997, 6.841], [3.87, 9.921, 6.411], [9.304, 4.615, 6.402], [5.309, 0.394, 12.328], [1.226, 3.705, 5.65], [9.04, 5.832, 9.695], [10.157, 4.064, 12.03], [8.76, 9.914, 6.583], [3.258, 1.998, 5.594], [0.174, 10.237, 9.888], [1.217, 7.603, 16.406], [5.964, 2.007, 10.056], [7.328, 7.801, 13.081], [2.755, 1.959, 12.322], [2.073, 2.758, 8.517], [4.947, 2.347, 22.027], [3.193, 9.026, 23.819], [1.456, 4.049, 20.21], [7.88, 5.124, 21.007], [1.441, 7.911, 24.105], [1.459, 7.829, 21.985], [5.2, 5.22, 21.438], [3.045, 2.692, 19.76], [1.469, 5.379, 21.69], [3.823, 10.348, 20.846], [9.078, 0.148, 20.473], [9.566, 9.981, 15.066], [3.083, 1.59, 21.424], [3.398, 6.412, 21.422], [5.102, 7.802, 21.965], [10.191, 10.498, 25.208], [8.44, 4.096, 25.634], [4.939, 4.095, 25.641], [1.35, 4.468, 14.936], [8.443, 1.29, 25.583], [1.443, 9.35, 25.632], [3.109, 5.185, 19.769], [6.699, 8.806, 19.986], [10.437, 2.631, 19.783], [10.19, 9.026, 23.818], [8.44, 9.348, 25.634], [4.94, 6.539, 25.584], [3.192, 5.246, 25.21], [10.188, 1.249, 23.623], [3.193, 10.495, 25.21], [1.438, 6.54, 25.577], [8.361, 2.569, 21.993], [1.437, 1.291, 25.58], [8.682, 8.83, 19.701], [10.367, 6.648, 21.258], [0.067, 5.406, 19.477], [6.691, 10.496, 25.21], [3.193, 3.776, 23.819], [8.439, 2.66, 24.108], [8.591, 7.767, 21.674], [6.687, 3.777, 23.82], [3.193, 1.249, 23.628], [4.941, 9.347, 25.637], [10.108, 1.52, 21.453], [6.686, 6.5, 23.628], [0.166, 8.109, 19.816], [6.688, 9.028, 23.818], [1.401, 2.762, 21.954], [10.19, 6.498, 23.624], [8.44, 7.911, 24.108], [6.689, 5.245, 25.212], [10.044, 3.795, 15.283], [6.25, 3.065, 19.762], [6.637, 6.712, 20.621], [3.302, 7.764, 20.006], [2.0, 9.175, 20.414], [1.444, 4.098, 25.634], [3.192, 6.499, 23.626], [4.944, 1.29, 25.586], [5.882, 5.818, 19.005], [8.442, 6.537, 25.578], [5.526, 4.607, 15.704], [4.697, 4.233, 18.915], [10.192, 3.774, 23.818], [4.941, 7.909, 24.109], [1.442, 2.66, 24.106], [10.192, 5.246, 25.207], [3.634, 8.92, 15.26], [6.595, 3.682, 21.58], [0.553, 2.774, 16.657], [4.94, 2.659, 24.11], [6.689, 1.251, 23.626], [5.488, 9.447, 14.102], [1.842, 0.407, 16.176], [3.32, 9.873, 17.207], [6.346, 3.593, 17.239], [0.02, 0.963, 17.904], [8.41, 1.89, 17.811], [5.994, 6.452, 15.357], [1.825, 10.049, 18.68], [8.791, 2.229, 14.573], [9.538, 4.829, 13.373], [7.058, 9.827, 16.003], [9.147, 9.318, 17.683], [1.316, 0.337, 21.409], [8.746, 7.628, 15.858], [4.008, 4.237, 14.562], [7.044, 4.15, 14.321], [4.464, 1.061, 17.109], [1.154, 9.312, 14.961], [1.041, 0.301, 13.285], [10.068, 6.896, 17.612], [5.936, 10.134, 21.614], [6.546, 1.409, 16.896], [3.866, 4.443, 17.108], [7.936, 6.247, 14.466], [2.795, 2.617, 15.78], [9.469, 0.654, 12.842], [8.306, 4.042, 18.652], [2.679, 6.27, 15.024], [2.862, 9.539, 12.022], [8.355, 6.921, 19.055]]}, "structure_after_r2SCAN": {"cell_angstrom": [10.5, 10.5, 31.0], "elements": "O Si O Si O O O Si O O Si Si O O Si Si O Si O Si O O O O O O Si O O Si Si O Si O O O O O O O O O Si O Si Si Si Si O O O O O O O O Si Si O O O O Si Si O O Si O O O O Si O O Hf O Hf O O O O O O O Hf Hf O Hf O O O O O O O O O O O Hf O Hf O O O Hf Hf O Hf O Hf O O O O Hf O O O O O Hf Hf Hf O Hf O Hf O O O O O Hf Hf O Hf Hf Hf O Hf O Hf O La O Lu O La O O O O O O O O O O O O Lu O Lu La Lu O Lu La Lu La La O O", "tags": "100110101110011100010110001110011100100000011001011110001000101100111110121121111111111222122111222222212111222122212121222111112221211222211122111111111111111111111111111111", "positions_angstrom": [[7.237, 1.888, 12.404], [8.084, 5.656, 6.787], [2.458, 1.23, 7.983], [2.54, 3.354, 11.584], [5.899, 1.99, 14.759], [4.621, 7.228, 5.692], [2.488, 3.036, 10.012], [8.967, 0.831, 7.371], [3.76, 6.976, 12.538], [4.174, 6.214, 10.088], [7.167, 2.517, 13.914], [7.81, 8.662, 6.988], [7.625, 8.585, 8.621], [8.308, 6.768, 10.759], [2.358, 7.864, 12.199], [6.695, 9.306, 9.732], [8.011, 5.58, 8.415], [2.859, 3.557, 5.954], [8.404, 7.239, 6.46], [6.964, 7.133, 11.54], [5.014, 1.647, 7.429], [8.908, 5.015, 16.272], [3.852, 4.291, 11.787], [6.356, 9.006, 6.356], [0.539, 3.223, 8.151], [4.599, 8.04, 8.155], [6.262, 1.029, 11.386], [9.452, 4.5, 10.539], [6.037, 5.812, 11.838], [5.016, 5.669, 6.106], [3.93, 6.607, 8.581], [6.059, 8.159, 10.674], [1.221, 7.404, 9.373], [1.426, 7.606, 13.46], [9.648, 1.973, 6.422], [4.716, 5.544, 7.684], [9.777, 9.79, 11.138], [10.43, 6.488, 9.139], [6.643, 5.344, 6.022], [5.637, 10.237, 8.945], [2.336, 6.854, 8.339], [2.965, 3.714, 7.565], [6.07, 1.26, 8.576], [1.243, 4.243, 11.963], [4.433, 5.761, 11.584], [10.417, 3.417, 6.632], [4.815, 8.59, 6.626], [1.959, 0.433, 12.029], [9.85, 0.458, 8.665], [7.328, 10.403, 10.784], [1.352, 0.625, 10.544], [9.96, 2.41, 12.099], [1.745, 7.2, 10.89], [3.967, 4.629, 5.359], [7.546, 1.38, 7.929], [0.984, 8.976, 9.231], [8.238, 9.13, 15.923], [3.644, 0.997, 6.841], [3.87, 9.921, 6.411], [9.304, 4.615, 6.402], [5.209, 0.267, 12.294], [1.226, 3.705, 5.65], [9.052, 5.808, 9.676], [10.106, 3.993, 11.956], [8.76, 9.914, 6.583], [3.258, 1.998, 5.594], [0.149, 10.21, 9.877], [0.909, 7.459, 16.292], [5.923, 1.966, 10.063], [7.243, 7.768, 12.999], [2.686, 1.891, 12.356], [2.073, 2.758, 8.517], [4.548, 2.073, 21.718], [2.787, 8.742, 23.523], [1.077, 3.793, 19.911], [7.536, 4.883, 20.799], [1.035, 7.628, 23.809], [1.044, 7.558, 21.703], [4.831, 4.967, 21.175], [2.562, 2.379, 19.43], [1.047, 5.129, 21.38], [3.431, 10.1, 20.507], [8.621, -0.097, 20.322], [9.348, 9.876, 14.976], [2.674, 1.335, 21.106], [2.99, 6.159, 21.114], [4.688, 7.542, 21.682], [9.785, 10.214, 24.912], [8.034, 3.812, 25.338], [4.533, 3.812, 25.345], [1.168, 4.423, 14.896], [8.037, 1.006, 25.287], [1.037, 9.066, 25.336], [2.77, 4.892, 19.507], [6.307, 8.581, 19.751], [10.013, 2.424, 19.539], [9.784, 8.742, 23.522], [8.034, 9.064, 25.338], [4.534, 6.255, 25.288], [2.786, 4.962, 24.914], [9.782, 0.965, 23.327], [2.787, 10.211, 24.914], [1.032, 6.256, 25.281], [7.955, 2.314, 21.716], [1.031, 1.008, 25.284], [8.28, 8.636, 19.469], [9.924, 6.375, 20.959], [-0.283, 5.179, 19.152], [6.285, 10.212, 24.914], [2.787, 3.492, 23.523], [8.033, 2.376, 23.812], [8.163, 7.513, 21.47], [6.281, 3.493, 23.524], [2.787, 0.965, 23.332], [4.535, 9.063, 25.341], [9.704, 1.288, 21.192], [6.28, 6.216, 23.332], [-0.244, 7.888, 19.572], [6.282, 8.744, 23.522], [1.021, 2.52, 21.671], [9.784, 6.214, 23.328], [8.034, 7.627, 23.812], [6.283, 4.961, 24.916], [9.867, 3.742, 15.138], [5.9, 2.842, 19.484], [6.279, 6.509, 20.483], [2.872, 7.501, 19.707], [1.581, 8.914, 20.164], [1.038, 3.814, 25.338], [2.786, 6.215, 23.33], [4.538, 1.006, 25.29], [5.534, 5.711, 18.809], [8.036, 6.253, 25.282], [5.314, 4.322, 15.354], [4.451, 4.11, 18.617], [9.786, 3.49, 23.522], [4.535, 7.625, 23.813], [1.036, 2.376, 23.81], [9.786, 4.962, 24.911], [3.422, 8.692, 15.282], [6.205, 3.439, 21.31], [0.299, 2.662, 16.517], [4.534, 2.375, 23.814], [6.283, 0.967, 23.33], [5.189, 9.056, 13.893], [1.632, 0.257, 16.024], [3.078, 9.764, 17.148], [6.032, 3.51, 17.063], [-0.294, 0.799, 17.652], [8.091, 1.736, 17.61], [5.68, 6.23, 15.053], [1.398, 9.771, 18.426], [8.622, 2.123, 14.517], [9.44, 4.77, 13.253], [6.761, 9.769, 15.693], [8.711, 9.24, 17.522], [0.909, 0.099, 21.111], [8.416, 7.539, 15.733], [3.738, 3.998, 14.324], [6.959, 4.111, 14.041], [4.172, 0.999, 17.025], [0.92, 9.135, 14.874], [0.908, 0.219, 13.248], [9.76, 6.747, 17.435], [5.541, 9.943, 21.342], [6.238, 1.313, 16.741], [3.619, 4.409, 16.816], [7.73, 6.124, 14.331], [2.525, 2.461, 15.603], [9.324, 0.575, 12.765], [8.023, 3.888, 18.458], [2.578, 6.157, 15.173], [2.796, 9.458, 12.088], [8.037, 6.695, 18.908]]}, "run_times": ["melt and quench of 2 cells with the learned potential PET-MAD, 64 runs (174 atoms): 2,757 to 5,370 s each on 4 vCPUs (AMD EPYC, Intel Xeon).", "r²SCAN relaxation, 128 runs (174 atoms): 119 to 1,285 s each on 16 vCPUs (AMD EPYC, Intel Xeon).", "HSE06 single point, 3 runs (174 atoms): 583 to 1,109 s each on 16 vCPUs (AMD EPYC, Intel Xeon)."]}